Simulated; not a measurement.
{"material": "amorphous SiO₂/largely crystalline HfO₂ with an oxide layer of 50% Mg and 50% V, at 3.6×10¹⁴ cations/cm²", "family": "thinner and thicker dipole layers between amorphous silica and largely crystalline hafnia", "design": {"dopant": "V", "codopant": "Mg", "share": 50, "cations": 4}, "added_cations_1e14_per_cm2": {"Mg": 1.81, "V": 1.81}, "method": "Learned potentials made this structure. NEP89 quenched the two films, and PET-MAD relaxed them, and then, with every mass set to 25 u, melted the middle of the stack at 5000 K, held it at 3200 K for 4.5 ps, cooled it to 1400 K in 9 ps and then to 100 K, and relaxed it. r²SCAN at 500 eV (PAW, Γ point, dipole correction) then relaxed it for up to 12 steps, towards 0.12 eV/Å. Atoms tagged 0 stayed where the potentials put them, and those tagged 2 moved as one body. The undoped stacks' and crystalline oxides' values were calculated beforehand in the DFT code, with the same PAW files. A threshold shift is the vacuum step of a blank, which is the same stack with a layer of HfO₂, less this stack's. The blank's layer has as many cations as this one. What HSE06 adds to the blank is taken from a blank with eight. No cell was tested for whether bonds still join the silica to the hafnia.", "check_against_measurements": "At this dose the method failed its check. With La, Al and Y, mean shifts from the blank were 0.165 V off, where predicting no shift gives 0.166, though the three came out in the measured order. From the stack with no layer, which wasn't the check's zero, they were 0.05 V off. The measured values were interpolated or scaled from other doses, and the other elements and quantities are unchecked at this one. Measured with Mg alone, in other stacks: −0.2 V (Ritzenthaler et al., ICICDT 2015) and −0.5 V (Sato et al., VLSI Symposium 2008), both at unknown doses. No measured shift was compared for V.", "limits": "There is no silicon channel, gate metal or fixed charge, and the layer was put at the interface by hand. The potentials have no explicit long-range electrostatics. PET-MAD's energies favour large dipoles more than r²SCAN's do, so it probably exaggerates differences between layers. The slab's free faces can set its gap. The melt's height is fixed by an assumed volume for each oxide, which the added thickness mostly repeats.", "note": "This is one small glass. Its step scatters from glass to glass by 0.6 to 1.2 V, depending on the layer, so only the mean of many is a prediction. A state's shares are as the DFT code divides it among the atoms, and another division would give other shares.", "zero_of_the_shifts": "The blank only adds HfO₂ to HfO₂, which should shift nothing, yet its vacuum step lies 0.21 ± 0.05 V from that of the stack with no layer, for an unknown cause. So the zero of these shifts is unsure by about that much, and those from the blank were mostly more negative than the measured ones. This layer's mean shift is negative from the blank and positive from the stack with no layer, so the calculation doesn't show which way it moves a threshold.", "threshold_shift_of_all_cells_V": {"mean": -0.188, "standard_error": 0.069, "cells": 125, "mean_from_the_stack_with_no_layer": 0.022}, "r2SCAN": {"vacuum_step_hafnia_less_silica_eV": -1.605, "slab_gap_eV": 1.512, "highest_filled_state_shares": {"O": 0.93, "Si": 0.0, "Hf": 0.06, "V": 0.0, "Mg": 0.01}, "lowest_empty_state_shares": {"O": 0.28, "Si": 0.0, "Hf": 0.03, "V": 0.69, "Mg": 0.0}, "threshold_shift_V": 0.798, "largest_force_left_eV_per_angstrom": 0.088, "dopants": {"Mg": {"effective_coordination_number": 4.75, "oxygen_bond_angstrom": 2.1, "share_of_its_oxygens_on_Si": 0.0, "share_of_its_oxygens_on_Hf": 1.0}, "V": {"effective_coordination_number": 3.47, "oxygen_bond_angstrom": 1.724, "share_of_its_oxygens_on_Si": 0.12, "share_of_its_oxygens_on_Hf": 0.75}}, "Si_O_Si_bridges": 45, "oxygens_on_one_Si": 6, "O_O_bonds": 0}, "HSE06_on_that_structure": {"vacuum_step_hafnia_less_silica_eV": -1.739, "slab_gap_eV": 2.617}, "structure_from_the_learned_potentials": {"cell_angstrom": [10.5, 10.5, 28.0], "elements": "O Si Si O O Si Si O O Si O O Si O O O O O Si O O O O O O O O O Si O O Si O O O Si Si O O O Si O O O Si O O Si O O Si Si Si O Si O O O O Si O O Si Si Si O Si Si O O O O Hf Hf O Hf Hf O O O Hf Hf O O O O O O O O O O Hf O O O Hf Hf Hf O O O O O O Hf O Hf O O O O O O O O O Hf Hf Hf O O O Hf O O O Hf O O Hf Hf Hf O O Hf O O Hf O O Hf O Hf V Mg O O O O O O Mg O V", "tags": "10001011111010010011000010101010111011110000100001011100011010100010011012111211221212221212222112122111222112121122222121111112121121222211112211111111111", "positions_angstrom": [[0.015, 0.059, 10.154], [2.773, 7.508, 6.215], [5.548, 6.995, 7.019], [3.584, 1.217, 7.96], [1.261, 3.677, 10.308], [3.217, 6.475, 8.725], [0.083, 4.731, 10.576], [2.723, 3.504, 12.462], [4.598, 10.114, 9.944], [5.042, 9.574, 11.436], [8.378, 2.495, 9.303], [2.497, 7.604, 7.814], [1.935, 2.623, 11.324], [8.548, 8.969, 6.057], [0.393, 4.509, 6.793], [0.878, 9.964, 12.859], [6.854, 7.806, 7.531], [10.115, 5.268, 9.156], [4.074, 1.102, 9.511], [5.318, 7.957, 11.459], [9.142, 8.653, 8.627], [6.147, 5.694, 6.257], [2.276, 0.732, 5.827], [8.913, 0.657, 7.594], [4.724, 5.579, 12.809], [10.33, 0.14, 5.45], [0.692, 1.81, 11.969], [8.212, 4.478, 7.501], [0.057, 0.324, 11.785], [4.796, 1.503, 5.677], [9.332, 4.033, 11.323], [2.027, 4.667, 6.747], [2.892, 6.677, 10.264], [9.005, 0.102, 12.213], [5.359, 2.058, 9.828], [0.05, 9.358, 9.047], [5.535, 3.669, 9.713], [2.869, 1.605, 10.474], [6.362, 10.261, 12.099], [2.121, 7.668, 12.452], [6.69, 4.342, 6.958], [7.545, 0.778, 5.333], [4.416, 7.71, 6.062], [2.776, 3.269, 6.337], [7.627, 0.523, 11.501], [5.593, 3.934, 8.1], [2.401, 5.958, 5.779], [9.656, 5.201, 7.609], [9.346, 6.672, 6.998], [7.543, 2.128, 11.748], [8.824, 0.057, 6.062], [4.255, 4.079, 12.386], [1.557, 7.214, 11.021], [0.828, 8.231, 9.99], [1.202, 10.078, 6.155], [2.55, 5.073, 8.235], [4.798, 6.534, 8.379], [0.559, 6.0, 11.428], [4.402, 4.182, 10.735], [6.364, 1.635, 6.09], [6.885, 4.273, 10.381], [6.475, 1.238, 7.673], [8.082, 3.246, 10.721], [3.366, 1.736, 6.444], [7.773, 1.135, 8.656], [0.888, 9.844, 7.745], [5.501, 7.036, 12.808], [8.456, 7.984, 7.323], [6.737, 3.186, 5.845], [7.051, 6.905, 13.291], [7.572, 0.147, 9.907], [1.851, 8.677, 5.561], [2.351, 9.091, 17.446], [4.443, 2.229, 22.241], [4.518, 8.499, 17.231], [8.145, 1.341, 18.553], [1.042, 6.306, 18.724], [2.692, 1.08, 22.665], [2.125, 2.5, 17.592], [9.685, 7.824, 15.259], [2.69, 10.146, 21.137], [6.195, 10.145, 21.136], [6.103, 5.303, 19.076], [4.442, 3.482, 20.659], [6.003, 5.861, 15.542], [6.195, 8.772, 22.606], [9.693, 8.771, 22.617], [7.954, 8.734, 20.654], [7.366, 8.417, 16.154], [2.69, 6.333, 22.666], [6.408, 0.173, 18.781], [4.443, 0.757, 20.85], [9.69, 4.891, 21.142], [7.942, 6.01, 20.846], [6.194, 1.08, 22.664], [9.597, 5.392, 19.07], [4.548, 6.971, 18.93], [4.442, 7.479, 22.238], [2.554, 9.212, 13.509], [0.934, 8.733, 20.654], [7.945, 3.484, 20.657], [8.198, 0.202, 16.892], [3.192, 1.484, 14.771], [0.736, 10.349, 16.941], [0.942, 0.761, 20.849], [2.689, 4.893, 21.144], [4.441, 6.007, 20.851], [9.321, 4.318, 17.291], [4.616, 3.33, 16.252], [6.194, 3.521, 22.612], [9.645, 0.087, 19.064], [7.945, 0.76, 20.846], [2.532, 10.413, 18.943], [9.005, 7.894, 18.406], [0.941, 3.482, 20.662], [2.688, 8.773, 22.606], [6.192, 6.332, 22.664], [7.945, 2.227, 22.239], [6.192, 4.894, 21.141], [7.875, 6.723, 15.101], [4.444, 8.732, 20.654], [4.647, 7.876, 13.929], [7.813, 5.897, 17.341], [6.217, 9.842, 16.956], [0.77, 7.775, 17.284], [2.587, 5.119, 19.075], [9.834, 2.51, 18.068], [7.944, 7.479, 22.237], [9.21, 5.147, 15.404], [9.688, 3.519, 22.615], [9.571, 9.09, 16.81], [1.024, 1.294, 18.464], [0.939, 7.48, 22.238], [2.665, 7.644, 18.857], [9.689, 6.328, 22.666], [9.693, 10.141, 21.139], [9.692, 1.076, 22.667], [0.94, 6.008, 20.85], [4.072, 6.956, 15.612], [5.572, 0.719, 15.65], [4.29, 5.782, 17.36], [6.011, 4.589, 17.129], [2.692, 3.522, 22.617], [0.942, 2.226, 22.244], [4.648, 2.092, 14.961], [2.698, 4.258, 17.067], [2.529, 5.845, 15.393], [5.036, 3.034, 13.427], [3.862, 10.086, 12.401], [7.457, 3.185, 17.474], [0.738, 5.056, 17.148], [6.457, 7.771, 18.796], [0.595, 6.344, 15.555], [2.679, 8.653, 15.457], [7.848, 6.793, 18.904]]}, "structure_after_r2SCAN": {"cell_angstrom": [10.5, 10.5, 28.0], "elements": "O Si Si O O Si Si O O Si O O Si O O O O O Si O O O O O O O O O Si O O Si O O O Si Si O O O Si O O O Si O O Si O O Si Si Si O Si O O O O Si O O Si Si Si O Si Si O O O O Hf Hf O Hf Hf O O O Hf Hf O O O O O O O O O O Hf O O O Hf Hf Hf O O O O O O Hf O Hf O O O O O O O O O Hf Hf Hf O O O Hf O O O Hf O O Hf Hf Hf O O Hf O O Hf O O Hf O Hf V Mg O O O O O O Mg O V", "tags": "10001011111010010011000010101010111011110000100001011100011010100010011012111211221212221212222112122111222112121122222121111112121121222211112211111111111", "positions_angstrom": [[-0.078, 0.069, 10.12], [2.773, 7.508, 6.215], [5.548, 6.995, 7.019], [3.584, 1.217, 7.96], [1.099, 3.61, 10.222], [3.217, 6.475, 8.725], [0.012, 4.73, 10.583], [2.466, 3.523, 12.372], [4.458, 10.124, 9.962], [4.856, 9.624, 11.466], [8.358, 2.488, 9.337], [2.497, 7.604, 7.814], [1.749, 2.576, 11.257], [8.548, 8.969, 6.057], [0.393, 4.509, 6.793], [0.694, 9.928, 12.782], [6.854, 7.806, 7.531], [10.115, 5.268, 9.156], [3.984, 1.116, 9.52], [4.97, 7.997, 11.49], [9.142, 8.653, 8.627], [6.147, 5.694, 6.257], [2.276, 0.732, 5.827], [8.913, 0.657, 7.594], [4.242, 5.616, 12.825], [10.33, 0.14, 5.45], [0.512, 1.797, 11.94], [8.212, 4.478, 7.501], [-0.112, 0.314, 11.74], [4.796, 1.503, 5.677], [9.241, 4.073, 11.342], [2.027, 4.667, 6.747], [2.851, 6.651, 10.258], [8.854, 0.071, 12.189], [5.262, 2.07, 9.851], [0.05, 9.358, 9.047], [5.464, 3.674, 9.712], [2.741, 1.592, 10.45], [6.244, 10.22, 12.068], [2.068, 7.768, 12.399], [6.69, 4.342, 6.958], [7.545, 0.778, 5.333], [4.416, 7.71, 6.062], [2.776, 3.269, 6.337], [7.489, 0.513, 11.476], [5.593, 3.934, 8.1], [2.401, 5.958, 5.779], [9.656, 5.201, 7.609], [9.346, 6.672, 6.998], [7.436, 2.118, 11.747], [8.824, 0.057, 6.062], [3.986, 4.088, 12.336], [1.525, 7.211, 11.006], [0.813, 8.235, 9.979], [1.202, 10.078, 6.155], [2.55, 5.073, 8.235], [4.798, 6.534, 8.379], [0.545, 5.982, 11.435], [4.319, 4.206, 10.726], [6.364, 1.635, 6.09], [6.812, 4.263, 10.391], [6.475, 1.238, 7.673], [8.009, 3.245, 10.74], [3.366, 1.736, 6.444], [7.773, 1.135, 8.656], [0.888, 9.844, 7.745], [5.047, 7.054, 12.811], [8.456, 7.984, 7.323], [6.737, 3.186, 5.845], [6.585, 6.823, 13.241], [7.487, 0.147, 9.886], [1.851, 8.677, 5.561], [1.629, 9.01, 17.327], [3.674, 2.15, 22.12], [3.848, 8.333, 17.164], [7.392, 1.246, 18.436], [0.29, 6.244, 18.611], [1.923, 1.001, 22.544], [1.366, 2.435, 17.455], [8.996, 7.744, 15.199], [1.921, 10.067, 21.016], [5.426, 10.065, 21.015], [5.338, 5.144, 18.946], [3.673, 3.402, 20.538], [5.331, 5.75, 15.45], [5.426, 8.693, 22.485], [8.924, 8.692, 22.496], [7.184, 8.654, 20.533], [6.714, 8.292, 16.177], [1.921, 6.254, 22.545], [5.652, 0.06, 18.66], [3.674, 0.678, 20.729], [8.921, 4.812, 21.021], [7.173, 5.93, 20.725], [5.424, 1.0, 22.543], [8.854, 5.259, 18.954], [3.751, 6.815, 18.792], [3.673, 7.4, 22.116], [2.373, 9.328, 13.496], [0.165, 8.654, 20.533], [7.176, 3.404, 20.536], [7.451, 0.128, 16.777], [2.631, 1.36, 14.464], [0.018, 10.27, 16.816], [0.172, 0.681, 20.727], [1.92, 4.813, 21.023], [3.672, 5.927, 20.73], [8.614, 4.197, 17.181], [3.914, 3.18, 16.095], [5.425, 3.442, 22.491], [8.893, -0.035, 18.925], [7.175, 0.681, 20.724], [1.793, 10.335, 18.823], [8.291, 7.743, 18.352], [0.172, 3.403, 20.54], [1.919, 8.693, 22.484], [5.423, 6.252, 22.543], [7.175, 2.148, 22.118], [5.423, 4.814, 21.02], [7.248, 6.614, 15.076], [3.674, 8.652, 20.533], [4.257, 7.91, 13.98], [7.087, 5.745, 17.239], [5.51, 9.721, 16.851], [0.041, 7.722, 17.192], [1.874, 5.092, 18.955], [9.098, 2.399, 17.98], [7.175, 7.4, 22.116], [8.537, 5.038, 15.311], [8.919, 3.44, 22.494], [8.834, 9.015, 16.75], [0.292, 1.205, 18.327], [0.17, 7.401, 22.117], [1.916, 7.573, 18.749], [8.92, 6.248, 22.545], [8.924, 10.062, 21.018], [8.923, 0.997, 22.546], [0.171, 5.929, 20.729], [3.405, 6.836, 15.486], [4.906, 0.606, 15.521], [3.546, 5.635, 17.195], [5.291, 4.461, 17.004], [1.923, 3.443, 22.496], [0.172, 2.147, 22.122], [4.069, 1.989, 14.798], [1.952, 4.186, 16.926], [1.822, 5.787, 15.236], [4.701, 3.008, 13.393], [3.752, 10.227, 12.463], [6.736, 3.064, 17.35], [0.02, 5.001, 17.042], [5.716, 7.593, 18.764], [-0.102, 6.258, 15.419], [2.111, 8.599, 15.375], [7.109, 6.651, 18.802]]}, "run_times": ["melt and quench of 2 cells with the learned potential PET-MAD, 64 runs (155 atoms): 1,816 to 5,618 s each on 4 vCPUs (AMD EPYC, Intel Xeon).", "r²SCAN relaxation, 128 runs (155 atoms): 90 to 798 s each on 16 vCPUs (AMD EPYC, Intel Xeon).", "HSE06 single point, 4 runs (155 atoms): 434 to 780 s each on 16 vCPUs (AMD EPYC)."]}